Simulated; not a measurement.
{"formula": "BaHo2PdO5", "space_group": "P4/mbm", "property": "infrared spectrum", "method": {"name": "r²SCAN, from the harmonic vibrations at Γ and the Born charges", "program": "our DFT code", "known_error": "In our tests of r²SCAN on 200 measured infrared and Raman lines of 41 crystals, half of the frequencies were within 1.6% and nine in ten within 7%, soft ones worst, but no intensity was compared with a measurement; none of those tests used our PAW files with 4f in the core."}, "notes": ["By symmetry, the optical modes are 3A1g + 2B1g + 3B2g + 4Eg, seen in Raman spectra alone; 5A2u + 10Eu, seen in infrared spectra alone; and 3A1u + 2A2g + 4B1u + B2u, seen in neither.", "Only a few kinds of bond are examined in naming a mode's motion, so it may also stretch others.", "The lines are at their harmonic, transverse frequencies. Stability away from Γ wasn't calculated. Intensities are areas, averaged over directions and for a mole of the formula as it's written. A relative one has the largest as 100, and is null where symmetry forbids the line. Brackets give the direction of the field that is absorbed. Only the main shares of the kinetic energy are given.", "The remaining notes are on the crystal's structure and ground state.", "Ho is calculated as trivalent, with its 4f electrons held in the core, so their moment and levels are left out. Its PAW file is pslibrary's, regenerated with an added f projector that was set by agreement with VASP.", "The gap in r²SCAN is usually too narrow, but the 4f levels that are left out, above all Pr's and Tb's, can really lie inside a wide gap, and make the real one narrower still."], "caution": "Some of these results are doubtful; see the notes after them.", "values": {"infrared_active_lines": 15, "strongest_line_cm-1": 608, "its_intensity_km_per_mol": 1377, "total_intensity_km_per_mol": 6809, "highest_polar_longitudinal_frequency_cm-1": 713, "lines": [{"frequency_cm-1": 70, "symmetry": "B1g", "relative_intensity": null, "raman_active": true, "kinetic_energy": "Ho 100%"}, {"frequency_cm-1": 90, "symmetry": "A1u", "relative_intensity": null, "raman_active": false, "kinetic_energy": "Ba 100%"}, {"frequency_cm-1": 94, "symmetry": "Eu (⊥ c)", "relative_intensity": 3, "raman_active": false, "kinetic_energy": "Ba 68%, Pd 18%"}, {"frequency_cm-1": 95, "symmetry": "A2u (∥ c)", "relative_intensity": 15, "raman_active": false, "kinetic_energy": "Ba 73%"}, {"frequency_cm-1": 103, "symmetry": "Eu (⊥ c)", "relative_intensity": 0, "raman_active": false, "kinetic_energy": "Ba 74%, Ho 25%"}, {"frequency_cm-1": 112, "symmetry": "B1u", "relative_intensity": null, "raman_active": false, "kinetic_energy": "Ho 98%"}, {"frequency_cm-1": 112, "symmetry": "Eg", "relative_intensity": null, "raman_active": true, "kinetic_energy": "Ho 83%, O 17%"}, {"frequency_cm-1": 136, "symmetry": "Eu (⊥ c)", "relative_intensity": 52, "raman_active": false, "kinetic_energy": "Ho 44%, Pd 26%, Ba 16%"}, {"frequency_cm-1": 142, "symmetry": "A1u", "relative_intensity": null, "raman_active": false, "kinetic_energy": "O 100%"}, {"frequency_cm-1": 145, "symmetry": "Eu (⊥ c)", "relative_intensity": 4, "raman_active": false, "kinetic_energy": "Pd 42%, Ho 39%"}, {"frequency_cm-1": 151, "symmetry": "A1g", "relative_intensity": null, "raman_active": true, "kinetic_energy": "Ho 100%"}, {"frequency_cm-1": 153, "symmetry": "A2g", "relative_intensity": null, "raman_active": false, "kinetic_energy": "Ho 88%"}, {"frequency_cm-1": 160, "symmetry": "Eg", "relative_intensity": null, "raman_active": true, "kinetic_energy": "O 84%, Ho 16%"}, {"frequency_cm-1": 172, "symmetry": "B1u", "relative_intensity": null, "raman_active": false, "kinetic_energy": "Pd 71%, O 27%"}, {"frequency_cm-1": 193, "symmetry": "Eu (⊥ c)", "relative_intensity": 28, "raman_active": false, "kinetic_energy": "Pd 46%, Ho 25%, O 20%"}, {"frequency_cm-1": 207, "symmetry": "A2u (∥ c)", "relative_intensity": 14, "raman_active": false, "kinetic_energy": "Pd 36%, Ho 34%, O 26%"}, {"frequency_cm-1": 223, "symmetry": "B2g", "relative_intensity": null, "raman_active": true, "kinetic_energy": "Ho 98%"}, {"frequency_cm-1": 226, "symmetry": "Eu (⊥ c)", "relative_intensity": 91, "raman_active": false, "kinetic_energy": "O 76%, Pd 21%"}, {"frequency_cm-1": 242, "symmetry": "B1g", "relative_intensity": null, "raman_active": true, "kinetic_energy": "O 100%"}, {"frequency_cm-1": 247, "symmetry": "B2u", "relative_intensity": null, "raman_active": false, "kinetic_energy": "O 100%"}, {"frequency_cm-1": 267, "symmetry": "Eg", "relative_intensity": null, "raman_active": true, "kinetic_energy": "O 99%"}, {"frequency_cm-1": 297, "symmetry": "A2u (∥ c)", "relative_intensity": 41, "raman_active": false, "kinetic_energy": "O 87%"}, {"frequency_cm-1": 311, "symmetry": "A2g", "relative_intensity": null, "raman_active": false, "kinetic_energy": "O 88%"}, {"frequency_cm-1": 321, "symmetry": "Eu (⊥ c)", "relative_intensity": 5, "raman_active": false, "kinetic_energy": "O 88%"}, {"frequency_cm-1": 348, "symmetry": "Eu (⊥ c)", "relative_intensity": 48, "raman_active": false, "kinetic_energy": "O 91%"}, {"frequency_cm-1": 374, "symmetry": "A2u (∥ c)", "relative_intensity": 36, "raman_active": false, "kinetic_energy": "O 75%, Pd 25%"}, {"frequency_cm-1": 376, "symmetry": "B1u", "relative_intensity": null, "raman_active": false, "kinetic_energy": "O 84%, Pd 16%"}, {"frequency_cm-1": 380, "symmetry": "A1u", "relative_intensity": null, "raman_active": false, "kinetic_energy": "O 100%"}, {"frequency_cm-1": 400, "symmetry": "A1g", "relative_intensity": null, "raman_active": true, "kinetic_energy": "O 100%"}, {"frequency_cm-1": 408, "symmetry": "B2g", "relative_intensity": null, "raman_active": true, "kinetic_energy": "O 99%"}, {"frequency_cm-1": 445, "symmetry": "Eu (⊥ c)", "relative_intensity": 1, "raman_active": false, "kinetic_energy": "O 98%"}, {"frequency_cm-1": 596, "symmetry": "B1u", "relative_intensity": null, "raman_active": false, "kinetic_energy": "O 87%", "motion": "stretches Pd–O"}, {"frequency_cm-1": 608, "symmetry": "A2u (∥ c)", "relative_intensity": 100, "raman_active": false, "kinetic_energy": "O 90%", "motion": "stretches Pd–O"}, {"frequency_cm-1": 621, "symmetry": "Eg", "relative_intensity": null, "raman_active": true, "kinetic_energy": "O 100%", "motion": "stretches Pd–O"}, {"frequency_cm-1": 674, "symmetry": "Eu (⊥ c)", "relative_intensity": 58, "raman_active": false, "kinetic_energy": "O 91%", "motion": "stretches Pd–O"}, {"frequency_cm-1": 708, "symmetry": "A1g", "relative_intensity": null, "raman_active": true, "kinetic_energy": "O 100%", "motion": "stretches Pd–O"}, {"frequency_cm-1": 719, "symmetry": "B2g", "relative_intensity": null, "raman_active": true, "kinetic_energy": "O 99%", "motion": "stretches Pd–O"}]}, "structure": {"cell": {"a": 6.48, "c": 5.847}, "sites": [["Ba", "2a", 0, 0, 0], ["Ho", "4h", 0.1731, 0.6731, 0.5], ["Pd", "2d", 0, 0.5, 0], ["O", "2b", 0, 0, 0.5], ["O", "8k", 0.3592, 0.8592, 0.2603]], "relaxed_in": "r²SCAN", "starting_structure": "a measured one from the Crystallography Open Database"}, "ground_state": {"method": "r²SCAN", "program": "our DFT code", "energy_above_hull_meV_per_atom": 3, "magnetic_order_without_4f_moments": "none"}, "notes_on_the_results": {"notes": ["The second strongest line, at 226 cm⁻¹, is 91% as strong as the strongest, so a small error could make them change places.", "The Born charges, as means over directions and each element's atoms, are 2.85 for Ba, 4.14 for Ho, 1.12 for Pd and −2.45 for O. A line's dipole needn't follow from the mean Born charges, since their principal values run from −0.63 to 2.70 for Pd and from −3.44 to −1.84 for O."]}, "run_times": {"this_property": ["Our DFT code, r²SCAN DFPT Γ-point phonons, permittivity and Born charges with their ground state (18 atoms, 54 k-points, 96-point k-mesh for the field's response in a reduced basis): 4.3 min on 16 vCPUs (AMD EPYC)."]}}